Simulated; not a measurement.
{"formula": "YbAl2", "space_group": "Fd-3m", "property": "relaxed structure and ground state", "method": {"name": "AM05", "program": "VASP 6.6.1", "in_general": "The crystal is relaxed with density functional theory in VASP, a plane-wave PAW code, using AM05, a GGA functional, with spin. DFT starts from a learned potential's guess (PET-MAD or PET-OMat) where that lies near the starting structure, and from the starting structure too where the guess goes far. A few collinear magnetic orders are tried wherever a moment survives, and the relaxation keeps the starting symmetry unless such an order lowers it. All this is at 0 K, for perfectly ordered crystals, without zero-point energy, spin–orbit coupling, a Hubbard U or long-range dispersion forces. VASP gives the energies, forces and stresses, and our own optimiser moves the atoms and the cell, with the stress corrected for the finite cutoff."}, "notes": ["Yb's 4f electrons are in the valence. Functionals often place such levels poorly, and we haven't tested AM05 on them."], "structure": {"origin_choice": 2, "cell": {"a": 7.78}, "sites": [["Yb", "8a", 0.125, 0.125, 0.125], ["Al", "16d", 0.5, 0.5, 0.5]], "relaxed_in": "AM05", "starting_structure": "a calculated one from the Materials Project", "before_relaxation": {"space_group": "Fd-3m", "origin_choice": 2, "cell": {"a": 7.973}, "sites": [["Yb", "8a", 0.125, 0.125, 0.125], ["Al", "16d", 0.5, 0.5, 0.5]]}}, "values": {"volume_Å3_per_atom": 19.62, "density_g_per_cm3": 6.4, "formation_energy_eV_per_atom": -0.431, "band_gap_eV": 0.0, "magnetic_order": "none"}, "notes_on_the_results": {"notes": ["Relaxed YbAl₂: space group Fd-3m, 6 atoms in the primitive cell, 19.62 Å³ per atom, 6.40 g/cm³", "Neighbours: Yb has 12 Al at 3.23 Å and 4 Yb at 3.37 Å. Al has 6 Al at 2.75 Å and 6 Yb at 3.23 Å [icosahedron].", "Formation energy: −0.431 eV per atom, from fcc Yb (space group Fm-3m) and fcc Al (space group Fm-3m).", "Magnetism: no moments. No lower state came from starting with parallel spins.", "Band gap (AM05): none, so it is a metal. The density of states at the Fermi level, averaged over about 0.1 eV, is 0.94 per eV per atom."]}, "run_times": {"this_calculation": ["VASP, AM05 single point, 4 runs (6 atoms): from 19 s (4×4×4 k-mesh, spin-polarised, light settings) to 46 s (6×6×6 k-mesh, spin-polarised, light settings) on 16 vCPUs, summing to 2.2 min.", "The learned potential PET-OMat, finite-difference Hessian to precondition DFT's relaxation (6 atoms): 9 s on 4 vCPUs (AMD EPYC).", "VASP, AM05 relaxation (6 atoms, 6×6×6 k-mesh, 5 steps): 2.3 min on 16 vCPUs (AMD EPYC).", "VASP, AM05 single point with band energies (6 atoms, 7×7×7 k-mesh, bands at 45 k-points): 36 s on 16 vCPUs (AMD EPYC).", "Together these used 82 vCPU-minutes."]}}